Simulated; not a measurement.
{"formula": "AgAl", "space_group": "P-6m2", "property": "plasma frequency and Fermi velocity", "method": {"name": "r²SCAN", "program": "The DFT code and BoltzTraP2 26.3.1", "known_error": "In our tests on 28 metals, its plasma frequencies missed the measured ones by 13% in the median and were mostly too high, most of all in the magnets Fe and FeSn, at 1.7 and 2.6 times the measured."}, "notes": ["BoltzTraP2 interpolated the bands from 416 irreducible k-points. The sums over the Fermi surface are at 300 K, without spin–orbit coupling. The plasma frequency is Drude's, unscreened. All electrons are taken to have one mean free path λ, which isn't calculated. Correlations that make electrons heavier are left out."], "structure": {"cell": {"a": 2.926, "c": 4.428}, "sites": [["Ag", "1a", 0, 0, 0], ["Al", "1d", "1/3", "2/3", 0.5]], "relaxed_in": "r²SCAN", "starting_structure": "a calculated one from the Materials Project"}, "values": {"plasma_frequency_eV": 6.63, "rms_fermi_velocity_1e5_m_per_s": 11.3, "resistivity_times_mean_free_path_1e-16_ohm_m2": 13.4, "lowest_plasma_frequency_eV": 6.54, "highest_plasma_frequency_eV": 6.82, "resistivity_times_mean_free_path_along_best_axis_1e-16_ohm_m2": 12.5, "resistivity_times_mean_free_path_along_worst_axis_1e-16_ohm_m2": 13.8}, "ground_state": {"method": "r²SCAN", "program": "dft", "energy_above_hull_meV_per_atom": 22, "magnetic_order": "none"}, "notes_on_the_results": {"notes": ["The plasma frequency is 6.54 eV in the ab plane and 6.82 along c, with a root mean square of 6.63. On their own k-mesh, these sums have 0.22 states per eV and atom at the Fermi level.", "The resistivity times λ is 13.8 × 10⁻¹⁶ Ω m² in the ab plane and 12.5 along c, with a harmonic mean of 13.4.", "The remaining notes are on the crystal's structure and ground state.", "Another structure of this formula, one from Alexandria in space group Pmmn, lies 22 meV per atom below the crystal."]}, "run_times": {"this_property": ["r²SCAN single point with band energies, 3 runs (2 atoms, 1,521 k-points): from 10 s (bands at 180 k-points) to 20 s (bands at 320 k-points) on 4 vCPUs (Intel Xeon), summing to 42 s.", "BoltzTraP2, band interpolation and Boltzmann transport, 2 runs (2 atoms, 2 bands): 6 s (416 irreducible k-points) and 7 s (180 irreducible k-points) on 4 vCPUs (AMD EPYC).", "Together these used 3.7 vCPU-minutes."]}}